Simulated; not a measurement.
{"formula": "GdF3", "space_group": "Pnma", "property": "Mössbauer parameters", "of": {"nucleus": "155Gd"}, "method": {"name": "r²SCAN", "program": "dft", "known_error": "In our tests its isomer shifts missed 17 measured ones by 0.02 mm/s on average, of a range of 0.7."}, "notes": ["The parameters are for atoms at rest. Velocities are for the γ ray of 86.5 keV. The coupling is eQVzz, for the ground level's tabulated quadrupole moment Q of +1270 mb (Stone, IAEA, INDC(NDS)-0833, 2021).", "The isomer shift is against a source in SmPd₃, from the density at the nucleus by a straight line that is fitted to the measured shifts of 17 sites. Thirteen of those sites are in closely related silicides, and none is in an oxide. In our tests on three metals, Vzz was 0.4 to 1.6 times the measured one.", "Spin–orbit coupling is left out, which can move the gradients at and beside Gd. In our tests it moved some heavy elements' by next to nothing, and Bi's in Bi₂Se₃ by over half.", "The gradients are those of the magnetic state, whose order, uneven filling of the orbitals or slight distortion can give a site a gradient or an asymmetry that the structure's symmetry forbids.", "The remaining notes are on the crystal's structure and ground state.", "The gap of a halide in r²SCAN is typically 25 to 35% too narrow, by our tests.", "r²SCAN can choose the wrong magnetic order, or give one to a crystal that really has none."], "caution": "The crystal's structure or ground state is in some doubt; see the notes after the results.", "structure": {"cell": {"a": 6.561, "b": 6.982, "c": 4.387}, "sites": [["Gd", "4c", 0.1314, 0.25, 0.0647], ["F", "4c", 0.4798, 0.25, 0.9199], ["F", "8d", 0.1653, 0.564, 0.8878]], "relaxed_in": "r²SCAN", "starting_structure": "a calculated one from the Open Quantum Materials Database"}, "values": {"sites": {"Gd": {"isomer_shift_mm_per_s": 0.63, "quadrupole_coupling_mm_per_s": 5.89, "Vzz_1e21_V_per_m2": 13.4, "asymmetry": 0.39, "Vzz_axis": "towards a neighbouring F"}}}, "ground_state": {"method": "r²SCAN", "program": "dft", "energy_above_hull_meV_per_atom": 0, "magnetic_order": "ferromagnetic", "kind_of_order_is_decided_in_this_method": false}, "notes_on_the_results": {"notes": ["No hyperfine field is given, since in our tests at Eu and Gd its contact part was 3 to 8 times the whole measured field.", "The remaining notes are on the crystal's structure and ground state.", "The magnetic order is undecided, since the lowest states are too close to rank with confidence.", "The gap depends on the order: in r²SCAN and on the same k-points, another state, with opposed spins and no net moment, has a gap that is 0.13 eV wider."]}, "run_times": {"this_property": ["r²SCAN single point with electric field gradients (16 atoms, 180 k-points, spin-polarised): 24 s on 16 vCPUs (AMD EPYC)."]}}